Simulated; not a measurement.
{"formula": "YNi4Ag", "space_group": "F-43m", "property": "electric field gradients and quadrupole couplings", "method": {"name": "r²SCAN", "program": "our DFT code", "known_error": "In our tests on 74 crystals, none a known magnet or with a U, 83 quadrupole couplings lay typically 10% from the measured ones, but small ones can be far off, and in four salts with nearly degenerate d orbitals Fe's Mössbauer splittings were mostly 1.6 to 3 times too large."}, "notes": ["The gradients are for atoms at rest. Vzz is the tensor's principal value of largest size. A coupling is the size of eQVzz/h, for the isotope's tabulated quadrupole moment Q (Stone, IAEA, INDC(NDS)-0833, 2021).", "The gradient at Ni is less sure than the known error says. In our repeats of gradients over 0.3 × 10²¹ V/m² that passed our other checks, our DFT code's and VASP's sizes differed by over a quarter at 17 of 48 sites of Ni and 12 of 44 of Ir, against 4% of all others.", "The gradients are those of the magnetic state, whose order, uneven filling of the orbitals or slight distortion can give a site a gradient or an asymmetry that the structure's symmetry forbids. Where it makes a site's atoms differ, the largest is given. An NQR line leaves out the hyperfine field of that order, which would split it."], "caution": "The crystal's structure or ground state is in some doubt; see the notes after the results.", "structure": {"cell": {"a": 6.927}, "sites": [["Y", "4a", 0, 0, 0], ["Ni", "16e", 0.6242, 0.6242, 0.6242], ["Ag", "4c", 0.25, 0.25, 0.25]], "relaxed_in": "r²SCAN", "starting_structure": "a calculated one from the Open Quantum Materials Database"}, "values": {"sites": {"Y": {"Vzz_1e21_V_per_m2": 0.0}, "Ni": {"Vzz_1e21_V_per_m2": -0.24, "asymmetry": 0.0, "Vzz_axis": "along ⟨111⟩", "isotope": "61Ni", "quadrupole_coupling_size_MHz": 0.937, "highest_NQR_line_MHz": 0.468}, "Ag": {"Vzz_1e21_V_per_m2": 0.0}}}, "ground_state": {"method": "r²SCAN", "program": "our DFT code", "energy_above_hull_meV_per_atom": 27, "magnetic_order": "ferromagnetic"}, "notes_on_the_results": {"notes": ["Among the atoms of Ni, Vzz lies along 4 different directions.", "By Löwdin's projections, Ni's d orbitals hold 8.87 electrons, and dxy + dx²−y² − (dxz + dyz)/2 − dz² is +0.17, with z along the axis of Vzz. These counts move charge from anions to cations, so they compare only between sites with like neighbours, and to about 0.03 electron. A positive imbalance makes Vzz more positive, but uneven p orbitals, which aren't counted, often outweigh it.", "The remaining notes are on the crystal's structure and ground state.", "DFT often gives a metal weak moments that the real one lacks, so this one's may not be real."]}, "run_times": {"this_property": ["Our DFT code, r²SCAN single point with electric field gradients (6 atoms, 17×17×17 k-mesh, spin-polarised): 32 s on 16 vCPUs (AMD EPYC).", "Our DFT code, r²SCAN single point with electric field gradients (6 atoms, 13×13×13 k-mesh, spin-polarised): 43 s on 4 vCPUs (AMD EPYC).", "Our DFT code, r²SCAN single point (6 atoms, 10×10×10 k-mesh, spin-polarised): 35 s on 4 vCPUs (AMD EPYC).", "Together these used 14 vCPU-minutes."]}}